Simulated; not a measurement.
{"formula": "KLiSO4", "space_group": "P31c", "property": "Seebeck coefficient against doping and temperature", "of": {"carriers": "electrons"}, "method": {"name": "Boltzmann equation at a constant relaxation time, on r²SCAN's bands with spin–orbit coupling", "program": "The DFT code and BoltzTraP2 26.3.1", "known_error": "In our only tests with gaps over 1 eV in r²SCAN, on three oxides and TiCoSb, whose gaps reach 2.2 eV, it fell short of all 14 measured coefficients, typically by a third. Our checks add no k-points between the lines that a note describes, so a value can occasionally be off by several times what they show, above all where many bands cross near an edge, as in a supercell."}, "notes": ["Each mass is that of one parabolic band with as many electrons and the same conductivity or Seebeck coefficient.", "The values without an axis are for grains of all orientations side by side.", "While one sign of carrier conducts, the coefficient depends on how the relaxation time changes with energy, and not on its length. The second set of values has scattering in proportion to the density of states, which in doped crystals missed measurements by more, nearly always falling short, and sometimes had the wrong sign.", "The highest power factor is sought among the dopings of 10¹⁷ to 10²¹ per cm³ that give the coefficient the carriers' own sign, and leave the Fermi level within 0.5 eV of the gap.", "Doping only moves the Fermi level in the static crystal's bands, which is crude at 10²¹ per cm³. Phonon drag and polarons are left out, and whether the crystal can be so doped or so heated isn't calculated.", "The remaining notes are on the crystal's structure and ground state.", "The gap in r²SCAN is typically 20 to 30% too narrow, by our tests."], "caution": "Some of these results are doubtful; see the notes after them.", "values": {"net_doping_per_cm3": [1e+18, 1e+19, 1e+20, 1e+21], "seebeck_coefficient_microvolt_per_K": {"300 K": [-429, -237, -82, null], "600 K": [-520, -323, -143, null], "900 K": [-573, -376, -188, null]}, "seebeck_coefficient_with_scattering_by_density_of_states_microvolt_per_K": {"300 K": [-385, -195, -55, null], "600 K": [-473, -278, -106, null], "900 K": [-524, -328, -145, null]}, "seebeck_coefficient_by_axis_microvolt_per_K": {"a": {"300 K": [-429, -237, -82, null], "600 K": [-519, -323, -143, null], "900 K": [-573, -375, -188, null]}, "c": {"300 K": [-430, -237, -82, null], "600 K": [-520, -323, -144, null], "900 K": [-573, -376, -188, null]}}, "conductivity_over_relaxation_time_1e18_per_ohm_m_s": {"300 K": [0.046, 0.46, 4.5, null], "600 K": [0.045, 0.45, 4.4, null], "900 K": [0.044, 0.44, 4.3, null]}, "conductivity_over_relaxation_time_by_axis_1e18_per_ohm_m_s": {"a": {"300 K": [0.047, 0.47, 4.6, null], "600 K": [0.046, 0.46, 4.5, null], "900 K": [0.045, 0.45, 4.4, null]}, "c": {"300 K": [0.043, 0.43, 4.2, null], "600 K": [0.042, 0.42, 4.2, null], "900 K": [0.041, 0.41, 4.1, null]}}, "fermi_level_above_the_conduction_band_bottom_eV": {"300 K": [-0.06, 0.0, 0.12, null], "600 K": [-0.18, -0.06, 0.1, null], "900 K": [-0.32, -0.14, 0.07, null]}, "conductivity_mass_in_electron_masses": {"300 K": [0.62, 0.62, 0.63, null], "600 K": [0.63, 0.63, 0.64, null], "900 K": [0.64, 0.64, 0.65, null]}, "seebeck_mass_in_electron_masses": {"300 K": [0.61, 0.61, 0.61, null], "600 K": [0.61, 0.61, 0.62, null], "900 K": [0.62, 0.62, 0.62, null]}, "highest_power_factor_over_relaxation_time_1e10_W_per_m_K2_s": {"300 K": 3.3, "600 K": 9.0, "900 K": 16}, "doping_at_that_power_factor_per_cm3": {"300 K": 4e+19, "600 K": 1e+20, "900 K": 2e+20}, "seebeck_coefficient_at_that_power_factor_microvolt_per_K": {"300 K": -132, "600 K": -133, "900 K": -134}, "gap_of_these_bands_eV": 6.1}, "structure": {"cell": {"a": 5.11, "c": 8.706}, "sites": [["K", "2a", 0, 0, 0], ["Li", "2b", "1/3", "2/3", 0.1872], ["S", "2b", "1/3", "2/3", 0.7984], ["O", "2b", "1/3", "2/3", 0.9685], ["O", "6c", 0.0575, 0.3945, 0.7432]], "relaxed_in": "r²SCAN", "starting_structure": "a calculated one from the Materials Project"}, "ground_state": {"method": "r²SCAN", "program": "dft", "energy_above_hull_meV_per_atom": 0, "magnetic_order": "none"}, "notes_on_the_results": {"notes": ["The bands have a gap of 6.10 eV, against a gap of 6.11 eV without spin–orbit coupling.", "Within 0.3 eV of their bottom, the conduction bands have minima at Γ (one valley).", "The sums count the calculated bands' states within 1.2 eV of the band edges, with BoltzTraP2's limit on the Fermi function's argument (fd._FD_XMAX) set to 60. For the second set, our script finds the mean squared velocity at each energy in bins of 0.005 meV, on up to eight randomly shifted k-meshes.", "BoltzTraP2 interpolated the bands from 217 k-points that symmetry leaves distinct, and misses further points near the edges by about 1 meV. The crystal's lattice planes lie up to 8.7 Å apart, so each k-point near a band edge was put on a line of 20 across the zone, at right angles to those planes. As a check, the sums were repeated with lines of half as many, and with a Fourier series that is smoother from one line to the next, each time with other random shifts. That changes the given tables of Seebeck coefficients and conductivities by 4% or less, with a coefficient's size taken as at least 86 μV/K and at most 500.", "A null Seebeck coefficient at one doping is where the Fermi level would lie over 0.5 eV beyond the gap, which wasn't calculated."]}, "run_times": {"this_property": ["r²SCAN+SOC single point with band energies, 2 runs (14 atoms, 48 k-points): 11 s (bands at 40 k-points) and 14 s (bands at 43 k-points) on 16 vCPUs.", "r²SCAN+SOC single point with band energies (14 atoms, 48 k-points, bands at 168 k-points): 86 s on 16 vCPUs (Intel Xeon).", "BoltzTraP2, band interpolation and Boltzmann transport, 3 runs (14 atoms, 16 bands): from 26 s to 33 s (both of those: 217 irreducible k-points) on 4 vCPUs (AMD EPYC), summing to 86 s.", "BoltzTraP2, band interpolation and search for valleys (14 atoms, 16 bands, 55 irreducible k-points): 2 s on 4 vCPUs (Intel Xeon).", "Together these used 35 vCPU-minutes."]}}